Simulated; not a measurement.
{"formula": "AgNiCl4", "space_group": "P2/m", "property": "relaxed structure and formation energy", "method": {"name": "r²SCAN+U+rVV10 (U = 2.4 eV on Ni)", "program": "dft", "known_error": "On oxides and halides with a U in our tests, it missed measured formation enthalpies by 0.03 eV per atom and volumes by 2% on average. Its competing phases and elements may have used any of our builds. Put on one zero, their energies agreed within 0.13 meV per atom in nine of ten, but about one magnetic run in fifty ended in another state."}, "notes": ["A learned potential took the relaxation's first steps, and DFT finished it. No distortion of lower symmetry was looked for, except any that an order of spins or orbitals brings, so the crystal may be unstable against one.", "The hull is built from a list of measured and predicted phases of these elements, in the same method. Most of those were relaxed by a learned potential and then loosely by DFT, which in a few left the potential's cell as it was.", "The energies of the metals with a U, and of O₂, F₂ and Cl₂, each have a shift that is fitted to measured formation enthalpies.", "A label such as Cl1 counts that element's sites, in the structure's order.", "The formation energy is relative to fcc Ag, Ni's fitted energy and Cl₂'s fitted energy.", "Our list of phases has no other structure of this formula, so none was compared.", "Its gap is called direct or indirect in the zone of the magnetic cell, which is twice as large as the crystal's primitive cell and folds its bands.", "r²SCAN+U+rVV10 can choose the wrong magnetic order, or give one to a crystal that really has none."], "caution": "Some of these results are doubtful; see the notes after them.", "structure": {"cell": {"a": 6.173, "b": 3.506, "c": 6.565, "beta": 114.14}, "sites": [["Ag", "1a", 0, 0, 0], ["Ni", "1f", 0, 0.5, 0.5], ["Cl", "2m", 0.2494, 0, 0.7213], ["Cl", "2n", 0.2328, 0.5, 0.2697]], "relaxed_in": "r²SCAN+U+rVV10 (U = 2.4 eV on Ni)", "before_relaxation": {"source": "a calculated one from the Alexandria database", "space_group": "P2/m", "cell": {"a": 6.907, "b": 3.512, "c": 6.924, "beta": 117.39}, "sites": [["Ag", "1a", 0, 0, 0], ["Ni", "1f", 0, 0.5, 0.5], ["Cl", "2m", 0.2255, 0, 0.7147], ["Cl", "2n", 0.201, 0.5, 0.2892]]}}, "values": {"formation_energy_eV_per_atom": -0.732, "energy_above_hull_meV_per_atom": 33, "band_gap_eV": 0.1, "gap_is_direct": false, "least_direct_gap_eV": 0.33, "density_g_per_cm3": 3.95, "volume_Å3_per_atom": 21.61, "magnetic_order": "antiferromagnetic", "kind_of_order_is_decided_in_this_method": true, "net_moment_μB_per_formula_unit": 0.0, "dimensions_of_bonding": 2, "is_polar": false, "nearest_neighbours_Å": {"Ni–Cl": 2.39, "Ag–Cl": 2.49}, "neighbours": {"Ag": "6 Cl (4 at 2.49 and 2 at 2.83 Å) [AgCl₆ octahedron, uneven bonds, angles 81 to 99°]", "Ni": "6 Cl (4 at 2.39 and 2 at 2.48 Å) [NiCl₆ octahedron, angles 86 to 94°]", "Cl1": "2 Ni at 2.39 Å (94° apart) and 1 Ag at 2.83 Å", "Cl2": "1 Ni at 2.48 Å and 2 Ag at 2.49 Å"}, "shortest_distances_of_other_pairs_Å": {"Ag–Ag": 3.51, "Ni–Ni": 3.51, "Ag–Ni": 3.72}, "lowest_mixture_of_other_formulas": [{"formula": "NiCl2", "space_group": "R-3m", "share_of_atoms": 0.5, "formation_energy_eV_per_atom": -1.039, "structure_is_from": "the Materials Project"}, {"formula": "Ag3Cl5", "space_group": "C2/m", "share_of_atoms": 0.444, "formation_energy_eV_per_atom": -0.551, "structure_is_by_analogy": true}, {"formula": "Cl2", "share_of_atoms": 0.056}], "energy_above_that_mixture_meV_per_atom": 33}, "notes_on_the_results": {"notes": ["Through its 6 Cl, Ag shares edges with 2 Ag and 4 Ni. Through its 6 Cl, Ni shares edges with 4 Ag and 2 Ni.", "The strongest bonds, judged by their lengths, form layers, and the shortest contact between those is Cl–Cl at 3.44 Å.", "Occupations of the d shells' natural orbitals, out of 1 for each spin, with U = 2.4 eV on Ni: Ni, majority 1.00 × 5 and minority 1.00, 0.99 × 2, 0.20, 0.15.", "The electrons with a U may settle in several states, and this is the lowest that a search found in this cell.", "The crystal has moments on Ag, which has no U, and in our tests on such compounds so narrow a gap in r²SCAN+U+rVV10 was typically a seventh of HSE06's."]}, "run_times": {"relaxation_and_ground_state": ["The learned potential PET-OMat, first guess at the structure, which DFT may not use (6 atoms): 12 s on 4 vCPUs (AMD EPYC).", "r²SCAN+U+rVV10 single point, 14 runs: from 6 s (12 atoms, 24 k-points, spin-polarised, light settings) to 25 s (6 atoms, 64 k-points, spin-polarised) on 4 vCPUs (Intel Xeon), summing to 3.7 min.", "r²SCAN+U+rVV10 single point, 13 runs (spin-polarised, light settings): from 8 s (12 atoms, 72 k-points) to 54 s (24 atoms, 36 k-points) on 16 vCPUs (Intel Xeon), summing to 3.1 min.", "r²SCAN+U+rVV10 search for the lowest filling of the orbitals, 2 runs (spin-polarised, light settings): 14 s (12 atoms, 12 k-points) and 30 s (6 atoms, 30 k-points) on 4 vCPUs (Intel Xeon).", "r²SCAN+U+rVV10 relaxation, 5 runs (spin-polarised): from 12 s (6 atoms, 288 k-points, 2 steps) to 68 s (12 atoms, 336 k-points, 7 steps) on 16 vCPUs (Intel Xeon), summing to 3.0 min.", "r²SCAN+U+rVV10 single point with band energies, 2 runs (12 atoms, 336 k-points, spin-polarised): 30 s (bands at 155 k-points) and 72 s (bands at 60 k-points) on 16 vCPUs (Intel Xeon).", "Together these used 2.4 vCPU-hours."]}}